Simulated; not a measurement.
{"property": "capture of carriers at a defect's level", "host": "α-quartz SiO₂", "formula": "SiO2", "space_group": "P3_221", "defect": "a vacancy of O next to a vacancy of Si", "symbol": "v_O–v_Si", "level": "(0/-1)", "series": ["Capture at the levels of v_O–v_Si in α-quartz SiO₂", "Capture at the (0/-1) level of v_O in α-quartz SiO₂, alone and with a neighbouring defect", "Capture at the (0/-1) level of v_Si in α-quartz SiO₂, alone and with a neighbouring defect"], "method": "Every value is calculated by DFT, and not measured, in our plane-wave PAW DFT code. Each is under its method's name: the screened hybrid HSE06; DD-r²SCAN, which is r²SCAN with a share of 1/ε∞ = 0.417 of unscreened exact exchange; the middle-range hybrid HISS; or plain r²SCAN, whose gap is too narrow. The cell has 144 sites, on r²SCAN's lattice, with one mean-value k-point and smooth cutoffs centred on 510 eV (HSE06 and HISS) and 540 eV (DD-r²SCAN and r²SCAN). Each charge's start came from a search of many sites, shapes and spins in r²SCAN and HSE06, on an earlier build. HSE06 relaxed those starts. To find two states that a downhill path joins, one charge's structure is then given the other charge and relaxed. Each method relaxed both states at those spins, and followed each along the line through the minima, with closed shells kept unpolarised. Lower electronic states were searched for at both minima's structures, and not at the other points. The points take a looser SCF tolerance than the default, which moved a test's energy by under 0.2 meV. Where the carrier leaves its orbital on the defect, the difference of the two curves is extended as a straight line. Levels have Kumagai and Oba's correction (Phys. Rev. B 89, 195205), and count from that method's own band edges. The ions beyond the cell are added, as a second vibration that a point charge displaces, to the relaxation energies, Huang–Rhys factors, light, barriers and cross-sections. Cross-sections follow Alkauskas, Yan and Van de Walle (Phys. Rev. B 90, 075202), on each method's anharmonic curves. All take HSE06's electron–phonon coupling with the bands within 26 meV of the edge, uncorrected for the cell's charge, and a point charge's Sommerfeld factor at HSE06's harmonic mean mass. That analysis is by our own code. There is no spin–orbit coupling, dispersion term, vibrational entropy or narrowing of the gap by vibrations.", "lab_check": {"result": "This kind missed most of the marks that were set before it was compared with measurements. Only its levels passed. The figures are HSE06's, mostly for Si, Ge and GaN, and no gate oxide or silicon nitride was checked.", "levels": "Passed in HSE06 and DD-r²SCAN, and missed in the other two. 55 of 57 were found, and missed by 0.13 eV on average (10% of the gap), and by up to 0.67. DD-r²SCAN's missed by 0.13, HISS's by 0.18 and r²SCAN's by 0.28. Differences within a host missed by 0.14 eV, which is 90% of their mean size, though those over 0.2 eV had the right sign in 93% of pairs. The only three in oxides (Ga₂O₃ and ZnO) were all about 0.4 eV too shallow (34 to 71% of their depth). HSE06's gaps of GaN and AlN are 8% too narrow, and the other hybrids' 5 to 16% too wide. Oxides' gaps may be further off.", "relaxation_energies": "Missed. 20 were too large by 0.17 eV on average (53% of the measured mean), as an offset and not a factor, and the other hybrids' were larger still. In GaN about 0.07 eV of that comes from how the measured ones are defined. Changes within a host were good to 28%, and those over 0.1 eV had the right sign in 96% of pairs. Ten phonon energies were 37% too low, largely as they leave out the ions beyond the cell.", "light": "Missed. All 16 energies were too low, by 0.45 eV on average (17%; DD-r²SCAN's missed by 12% and HISS's by 11%) and by up to 1.3 in ZnO, though changes over 0.2 eV within a host all had the right sign. Ten widths in GaN were within 11% on average, but their order was unreliable.", "cross_sections": "Missed badly. 30 of 44 got a value. The 16 that release under three times their relaxation energy were off by a median factor of 10, and by up to 10⁵. The other 14 were off by a median factor of about 6,000, and by up to 10¹⁰ or more, nearly all too low, as were all 7 at attractive centres.", "barriers": "Missed. The cross-sections' own had a value for only 11, which missed by 0.02 eV on average, or as much as their size. Of the 16 classical barriers on the curves, 8 were under 0.1 eV, and the rest were 0.12 to 2.3 eV. So a high barrier or a small cross-section here doesn't show that the real capture is slow."}, "known_error": "A random sample, of 69 levels of 25 defects, was repeated in HSE06 in a cell about twice as large, at one k-point. In gaps over 2 eV the levels moved by 0.3% of the gap on average, the relaxation energies by 1.5% of their mean and the barriers by 5% of theirs. In narrower gaps those were 1.3%, 7% and 27%, the last mostly in a few cases. Cross-sections typically moved under twofold, but at worst by over 10⁵ (in Ge). By the later, fuller set of those repeats, about one in nine distances between the minima, and one in seven Huang–Rhys factors, moved by 10% or more. Searching 26 crossings in all coordinates changed their barriers by about 20% of their mean, and lowered 5 by over 0.1 eV. In a small cell, VASP's HSE06 repeated 172 sums of the two relaxation energies to 0.3% of their mean in the wider gaps, and to 0.5% in the narrower. In one more it ended in another electronic state, and was 55% higher. A barrier that rests on an extended curve is rough. Searching 61 defects again, with three times the random moves, found a lower state at 7 of their 183 stable charges (4%).", "definitions": "Q is the mass-weighted distance along the straight line from the higher charge's minimum (x = 0) to the lower's (x = 1). A charge's relaxation energy is its energy at the other's structure above its own minimum. Its phonon energy is from the cell's curvature along Q about that minimum, and its Huang–Rhys factor counts the phonons in its relaxation. A barrier on the curves is the least classical energy at which the two states meet, with the carrier at its band's edge. Tunnelling or a crossing off the line can make a real activation energy far lower, and a repulsive centre's field adds to it. Marcus's is (released − λ)²/4λ, for the mean relaxation energy λ, where the two are within twofold. A capture is inverted if it releases more than the final charge's relaxation energy. Light's energies are vertical ones, between the level and that band's edge. They're given where they lie in the gap and both charges keep the carrier on the defect, and don't show that it glows. A width is at half height, for a Gaussian. It takes one vibration along the line for all those in the cell, and so is narrower than they would give wherever soft and stiff ones both take part. A cross-section is for direct capture by many phonons alone, into one final structure, and is the coefficient over √(3kT/m), with the density-of-states mass. It leaves out capture through excited or hydrogen-like states, other vibrations, Auger capture and light, so a real one can be far larger. The carrier is taken to be in its band, though many oxides trap holes by themselves. A host's atom between the sites, with an empty site beside it, has sometimes just swung aside by about 1 Å, with its bonds whole. A small v is a vacancy.", "notes_with_values_in_HSE06_unless_they_name_another_method": ["Some of these results are doubtful; see the notes after them."], "band_gap_eV": {"HSE06": 7.82, "DD-r²SCAN": 10.58, "HISS": 8.97, "r²SCAN": 6.61}, "level_above_valence_band_eV": {"HSE06": 3.8, "DD-r²SCAN": 5.33, "HISS": 4.61, "r²SCAN": 2.6}, "distance_between_the_minima_u½Å": {"HSE06": 7.56, "DD-r²SCAN": 10.4, "HISS": 9.03, "r²SCAN": 8.31}, "longest_move_of_an_atom_Å": {"HSE06": 0.89, "DD-r²SCAN": 1.24, "HISS": 1.12, "r²SCAN": 0.98}, "part_of_each_relaxation_energy_from_ions_beyond_the_cell_eV": 0.33, "states": [{"charge": 0, "net_spin_μB": 0, "structure_in_HSE06": "One O lies between the sites, with 2 Si at 1.69 to 1.70 Å. One Si lies 0.70 Å from a 4-fold site of Si, with 4 O at 1.59 to 1.70 Å. A 2-fold site of O is empty, 1.32 Å from the O and 2.99 Å from the Si. A 2-fold site of O is empty, 1.77 Å from the O and 1.67 Å from the Si. A 4-fold site of Si is empty, 1.69 Å from the O and 2.83 Å from the Si. Those two atoms are 1.70 Å apart. Of the host's other atoms, these have drawn together: O–O from 2.65 to 1.45 Å.", "relaxation_energy_eV": {"HSE06": 3.12, "DD-r²SCAN": 4.53, "HISS": 4.26, "r²SCAN": 2.35}, "phonon_energy_meV": {"HSE06": 37, "DD-r²SCAN": 41, "HISS": 43, "r²SCAN": 34}, "Huang_Rhys_factor": {"HSE06": 79.0, "DD-r²SCAN": 100.0, "HISS": 93.0, "r²SCAN": 62.0}}, {"charge": -1, "net_spin_μB": 1, "structure_in_HSE06": "One O lies between the sites, with 2 Si at 1.67 Å. A 2-fold site of O is empty, 1.34 Å from the O. A 2-fold site of O is empty, 1.76 Å from the O. A 4-fold site of Si is empty, 1.71 Å from the O.", "relaxation_energy_eV": {"HSE06": 4.28, "DD-r²SCAN": 5.0, "HISS": 4.76, "r²SCAN": 4.09}, "phonon_energy_meV": {"HSE06": 16, "DD-r²SCAN": 14, "HISS": 14, "r²SCAN": 15}, "Huang_Rhys_factor": {"HSE06": 250.0, "DD-r²SCAN": 330.0, "HISS": 320.0, "r²SCAN": 260.0}}], "electron_capture": {"reaction": "v_O–v_Si(0) + e⁻ → v_O–v_Si(-1)", "centre": "neutral", "energy_released_eV": {"HSE06": 4.02, "DD-r²SCAN": 5.25, "HISS": 4.36, "r²SCAN": 4.01}, "barrier_rests_on_an_extended_curve_in": "HSE06, HISS and r²SCAN", "barrier_on_the_curves_eV": {"HSE06": 0.01, "DD-r²SCAN": 0.01, "HISS": 0.02, "r²SCAN": 0.0}, "Marcus's_barrier_eV": {"HSE06": 0.01, "DD-r²SCAN": 0.01, "HISS": 0.0, "r²SCAN": 0.05}, "emitted_light_eV": {"DD-r²SCAN": 0.26}, "absorbed_light_that_frees_the_carrier_eV": {"HSE06": 7.14, "DD-r²SCAN": 9.78, "HISS": 8.62, "r²SCAN": 6.36}, "doubts_on_the_cross_section": "The coupling along the line is very weak, as it is where symmetry forbids it, so other vibrations, or a band just past the edge, may carry the capture.", "direct_multiphonon_cross_section_at_300_K_cm²": {"HSE06": 6.4e-18, "r²SCAN": 1.1e-17}, "in_HSE06": {"coupling_eV_per_u½Å": 0.0004, "coupling_taken_at": "v_O–v_Si(-1)", "Sommerfeld_factor_at_300_K": 1.0, "coefficient_at_300_K_cm³_per_s": 1.1e-10, "cross_section_cm²": {"150 K": 9.5e-18, "450 K": 4.8e-18}, "its_activation_energy_near_300_K_eV": -0.02}}, "hole_capture": {"reaction": "v_O–v_Si(-1) + h⁺ → v_O–v_Si(0)", "centre": "attractive", "energy_released_eV": {"HSE06": 3.8, "DD-r²SCAN": 5.33, "HISS": 4.61, "r²SCAN": 2.6}, "barrier_on_the_curves_eV": {"HISS": 0.03, "r²SCAN": 0.03}, "Marcus's_barrier_eV": {"HSE06": 0.0, "DD-r²SCAN": 0.02, "HISS": 0.0, "r²SCAN": 0.03}, "emitted_light_eV": {"HSE06": 0.68, "DD-r²SCAN": 0.8, "HISS": 0.35, "r²SCAN": 0.25}, "absorbed_light_that_frees_the_carrier_eV": {"DD-r²SCAN": 10.33}, "no_cross_section": "No usable electron–phonon coupling was obtained."}, "agreement_between_methods": {"the_level_lies": {"in the gap's lower half": "HSE06 and r²SCAN", "in the gap's upper half": "DD-r²SCAN and HISS"}, "the_lower_barrier_on_the_curves_is": {"the electron's": "HSE06 and DD-r²SCAN", "neither, within 0.05 eV or both too high": "HISS and r²SCAN"}, "the_electron's_capture_is": {"not inverted": "HSE06, HISS and r²SCAN", "inverted": "DD-r²SCAN"}, "the_hole's_capture_is": {"inverted": "HSE06, DD-r²SCAN, HISS and r²SCAN"}, "range_of_λ_among_the_hybrids_as_percent_of_its_mean": 25}, "atoms_in_HSE06": {"orbital_that_takes_the_carrier": "By Löwdin's projections at x = 0.5 and one k-point, which can make like atoms differ, it has 45% on O2 (mostly p) and 42% on O4 (mostly p), and 1% on the half of the atoms that is furthest from the defect.", "bonds_and_near_distances_that_change_most_Å_from_0_to_-1": ["O2–O4 1.450 → 2.436", "O1–O4 3.197 → 2.931", "Si3–O2 1.694 → 1.587", "O4–Si4 1.696 → 1.590", "O1–O2 2.871 → 2.775", "Si5–O9 1.643 → 1.596", "Si3–O8 1.599 → 1.645", "Si6–O10 1.643 → 1.602"], "shortest_distances_between_a_vacancy's_neighbours_Å": ["O–O 1.45 → 2.44 (2.65 in the perfect crystal)", "O–O 2.87 → 2.78 (2.62 in the perfect crystal)", "O–O 3.20 → 2.93 (2.62 in the perfect crystal)"], "columns": "atom | place at x = 0, in Å from the defect's middle | move to x = 1, in Å | moments at x = 0 and 1, in μB | Bader charges likewise", "nearest_atoms": ["O1 | -0.20 -0.54 -0.29 | -0.01 -0.01 0.04 | 0.00 0.00 | -1.65 -1.64", "Si1 | 0.76 -1.12 0.99 | 0.03 0.08 -0.01 | 0.00 0.00 | 3.33 3.34", "O2 | 0.45 2.21 -0.74 | 0.07 -0.41 -0.79 | 0.00 0.47 | -0.81 -1.22", "Si2 | -0.83 -1.19 -1.72 | 0.00 0.06 0.03 | 0.00 0.00 | 3.33 3.34", "O3 | 1.29 -2.47 0.34 | 0.12 0.10 0.02 | 0.00 0.00 | -1.68 -1.68", "O4 | -0.81 2.59 -0.15 | -0.12 -0.37 0.52 | 0.00 0.44 | -0.86 -1.24", "O5 | -0.17 -1.47 2.26 | 0.06 0.03 0.00 | 0.00 0.00 | -1.67 -1.67", "O6 | 2.10 -0.46 1.78 | 0.00 0.12 0.01 | 0.00 0.00 | -1.66 -1.66", "O7 | -2.07 -0.59 -2.67 | 0.00 0.04 0.02 | 0.00 0.00 | -1.66 -1.66", "Si3 | 1.01 3.31 -1.91 | 0.10 -0.18 -0.24 | 0.00 0.03 | 3.32 3.31", "Si4 | -1.06 3.49 1.27 | -0.06 -0.07 0.14 | 0.00 0.03 | 3.32 3.31", "O8 | 0.06 3.61 -3.15 | 0.19 0.15 -0.25 | 0.00 0.00 | -1.68 -1.68", "O9 | -2.29 2.87 2.17 | -0.07 0.17 0.24 | 0.00 0.02 | -1.67 -1.67", "O10 | 2.44 2.87 -2.58 | 0.19 0.07 -0.20 | 0.00 0.01 | -1.66 -1.68", "Si5 | -3.62 3.02 3.12 | -0.12 0.12 0.09 | 0.00 0.00 | 3.35 3.35", "Si6 | 3.51 3.23 -3.77 | 0.16 0.08 -0.17 | 0.00 0.00 | 3.35 3.35"]}, "curves_in_HSE06": {"columns": "x | Q in u½Å | the cell's energy in eV above its own minimum, of v_O–v_Si(0) | of v_O–v_Si(-1). Brackets mark a point that the curve leaves out, as one charge's electrons are changing their state there or before it, and a dash one that wasn't obtained.", "points": ["-0.51 | -3.85 | 2.503 | –", "-0.36 | -2.73 | 1.371 | –", "-0.24 | -1.80 | 0.604 | –", "-0.13 | -0.98 | 0.176 | (4.351)", "0.00 | 0.00 | 0.000 | (3.948)", "0.12 | 0.95 | 0.137 | 2.829", "0.25 | 1.89 | 0.482 | 1.823", "0.38 | 2.84 | 0.932 | 1.093", "0.50 | 3.78 | 1.402 | 0.605", "0.62 | 4.73 | 1.837 | 0.298", "0.75 | 5.67 | 2.214 | 0.119", "0.88 | 6.62 | 2.530 | 0.027", "1.00 | 7.56 | 2.787 | 0.000", "1.28 | 9.67 | 3.293 | 0.124", "1.61 | 12.17 | 4.031 | 0.643", "1.87 | 14.14 | 4.903 | 1.455", "2.11 | 15.97 | (6.055) | 2.646"]}, "host_crystal": {"primitive_cell_Å": ["4.9192 0.0000 0.0000", "-2.4596 4.2602 0.0000", "0.0000 0.0000 5.4160"], "supercell_matrix": [[-2, 1, 0], [-2, -3, 0], [2, 1, 2]], "nearest_image_Å": 13, "means_over_directions_in_r²SCAN": {"optical_permittivity": 2.4, "static_permittivity": 4.5, "mean_longitudinal_optical_phonon_meV": 124}, "masses_of_one_band_and_valley_in_HSE06": {"electron": {"density_of_states": 0.49, "harmonic_mean": 0.49}, "hole": {"density_of_states": 4.2, "harmonic_mean": 3.0}}}, "notes_on_the_results": {"notes_with_values_in_HSE06_unless_they_name_another_method": ["At the other charge's structure v_O–v_Si(0) has a lower electronic state than the one whose values are given: by 1.43 eV in HSE06 (net spin 0 μB), 3.30 eV in DD-r²SCAN (net spin 2 μB), 2.53 eV in HISS (net spin 0 μB) and 0.93 eV in r²SCAN (net spin 0 μB).", "This v_O–v_Si(-1) lies 0.03 eV above the lowest that was found at that charge, which is no longer the defect as it's named. The level between the two charges' lowest states is at 3.77 eV from the valence band's edge.", "In HSE06, HISS and r²SCAN the carrier changes its orbital on the defect between the minima. The curves keep to one orbital, so barriers beyond that change are less sure.", "In HSE06, DD-r²SCAN, HISS and r²SCAN an atom moves by over 0.6 Å, so one straight vibration describes the change only roughly.", "In DD-r²SCAN and HISS an atom ended over 0.25 Å from its start, so the values are for another structure than HSE06's.", "A level that involves a strongly relaxed state can depend on the cell. "]}, "run_times": ["HSE06 relaxation and search for lower electronic states in our DFT code, 3 runs (142 atoms): 16 to 28 s each on one H200.", "HSE06 in our DFT code: both charges' relaxations, the points of both curves, and the searches for lower electronic states (142 atoms): 174 s on one H200.", "HSE06 relaxation of the perfect supercell, and band edges in the primitive cell, in our DFT code (144 atoms): 15 s on one H200.", "HSE06 electron–phonon couplings with the band edges in our DFT code (142 atoms): 107 s on one H200.", "DD-r²SCAN in our DFT code: both charges' relaxations, the points of both curves, and the searches for lower electronic states (142 atoms): 320 s on one H100.", "DD-r²SCAN relaxation of the perfect supercell, and band edges in the primitive cell, in our DFT code (144 atoms): 14 s on one H200.", "HISS in our DFT code: both charges' relaxations, the points of both curves, and the searches for lower electronic states (142 atoms): 261 s on one H200.", "HISS relaxation of the perfect supercell, and band edges in the primitive cell, in our DFT code (144 atoms): 24 s on one H200.", "r²SCAN in our DFT code: both charges' relaxations, the points of both curves, and the searches for lower electronic states (142 atoms): 440 s on 32 vCPUs (AMD EPYC).", "r²SCAN relaxation of the perfect supercell, and band edges in the primitive cell, in our DFT code (144 atoms): 10 s on 32 vCPUs (AMD EPYC)."]}